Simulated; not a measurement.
{"what": "The least recoil energy that knocks HfCl off a surface, as in sputtering and in the ion step of plasma atomic layer etching", "surface": "hydroxylated monoclinic HfO₂(001), with 7.6 bridging OH per nm², then modified (OH replaced by Cl: 2 in the cell, or 1.9 per nm²)", "kick": "It's given to the group HfCl, led by its Hf, along the outward normal. All its atoms get the same velocity, whereas a real collision usually hits one. Of a recoil of the Hf alone, only 83% would be the motion of the group as a whole, so its threshold could be quite different.", "series": "Other records change the material, its ending, the modifier, its coverage, the kicked atoms or the angle.", "method": "Born–Oppenheimer molecular dynamics in plane-wave PAW DFT, with r²SCAN in VASP, a cutoff of 400 eV and no dipole correction. It has Γ alone, Gaussian smearing of 0.08 eV, whose free energy it follows, and the PAW files Cl, H, Hf_pv and O.", "search": "The kicked atoms are given one common velocity, and the rest start still, at 0 K. Velocity Verlet moves them on VASP's forces, with no thermostat and a time step that keeps each move under about 0.1 Å. As bonds stretch, the electrons are solved again from spin-polarised starts, and a lower state is taken. A trial near the threshold then goes back to about where that state became the lower. The energy that it still gains is added to the outward motion of the kicked atoms and their ligands. A trial ends once the leading atom has turned back, or has come clear, with whatever it carries, by 2.5 Å more than the covalent radii's sum and at least 4 Å, or by 0.8 Å less once it's over the whole slab and pulled by under 0.2 eV/Å. One that does neither in 1.6 ps or 700 steps, or that nears the slab's next image, counts as not leaving. One that is clear counts as leaving if it has energy to spare. That is its kinetic energy along the normal, less the binding that remains and the numerical drift of the total energy, of which a hot molecule, or one with atoms that weren't kicked, is charged only its rise's share. The binding comes from the slab and the fragment calculated apart, each neutral and as it stands. Kicks are tried until one that takes it off and one that doesn't lie within 6%. That assumes that a stronger kick never does less, which can fail where the atom runs into others or can take them with it. Where that seemed likely, a weaker kick was tried too.", "limits": "This is one site and one direction, and counts only the first flight. What leaves is taken to be neutral, and the electrons stay in their lowest state that was found. Their total spin is free to change, which a real flight may be too quick for, and would then cost more. There are no vibrations, which would spread the threshold, and no spin–orbit coupling, which would lower it for a heavy open-shell atom. It isn't the ion energy at which sputtering begins, since an ion passes on only part of its energy, and that has to be turned outwards.", "check_against_measurements": "Three thresholds in r²SCAN were checked against electron-beam damage. A threshold's largest part is the energy to free an atom, which was checked by 24 elements' cohesive energies, without zero-point or spin–orbit terms. In r²SCAN those are a mean of 0.36 eV (6%) off, and the differences between elements 0.51 eV (25%), of which 94% have the right sign. The three thresholds meet the marks that were set beforehand, and those differences miss theirs, of 20%. Neither check has a surface of this sort, so it's unchecked.", "slab": "Hf₃₂Cl₂H₁₄O₇₀, over 106 Å². The slab was cut from the bulk crystal, with 4 trilayers, of which the lowest is held. Water was split on it, at places that were sought with the learned potential PET-MAD and ranked in r²SCAN+rVV10. Its back has the same ending, which is held too. The modified layer is the lowest, in r²SCAN+rVV10 in our DFT code, of those that learned potentials proposed after 7,092 trial structures. A plasma leaves a layer that is less ordered, and often thicker. Its lattice is r²SCAN+rVV10's, from our DFT code. Its free atoms were relaxed in r²SCAN in VASP, to a largest force of 0.04 eV/Å.", "threshold_in_r²SCAN": {"eV": 19.9, "between_eV": [19.37, 20.37], "found": "as the middle of those two kicks, to within 2.5%", "the_Hf_leaves_just_above_it_as": "HfClO(OH)"}, "the_kicked_atoms": {"about": "In r²SCAN, before the kick. Bonds are judged by distance, up to 1.25 times the covalent radii's sum, but none is counted between a compound's cations, and only one for an H on a non-metal. Bader's charges scatter by about 0.1 e between like atoms.", "kicked_mass_Da": 213.9, "depth_of_the_Hf_under_the_highest_atom_Å": 2.25, "bonds_to_the_rest_Å": {"Hf–O": [2.0, 2.0, 2.07, 2.13, 2.26]}, "bonds_within_the_group_Å": {"Hf–Cl": [2.51]}, "in_the_way": "Going straight, a kicked Hf would pass 1.97 Å from H 113. They're 2.71 Å apart at rest, and their covalent radii sum to 2.06. That atom is carried off too.", "Bader_charges_e": {"the_kicked_Hf": 2.58, "the_whole_group": 1.88, "mean_of_the_atoms_that_hold_it": {"O": -1.3}}, "the_slab's_gap_on_these_k_points_eV": 4.59}, "frozen_removal_energy": {"about": "The energy to take the kicked atoms far away with every atom frozen, theirs and the slab's, as single points on the r²SCAN structure. The slab and the free atoms are each neutral, and each the lowest that a few starting spins led to. The other methods start from r²SCAN's electronic states, and only rVV10 has long-range dispersion. Nothing relaxes, so it's more than a desorption energy.", "eV": {"r²SCAN": 20.56, "r²SCAN+rVV10": 21.01, "PBEsol": 20.48, "RPBE": 18.13, "HSE06": 20.47}, "the_methods": "agree that it costs energy", "spread_eV": 2.88, "spread_%_of_r²SCAN's": 14.0, "moments_in_r²SCAN_μB": {"free HfCl": 1, "the slab that is left": 3.0}}, "trials_in_r²SCAN": [{"kick_eV": 17.45, "outcome": "the Hf turned back", "after_fs": 631, "steps_calculated": 437, "highest_rise_of_the_group's_centre_Å": 5.12, "drift_of_the_total_energy_%_of_the_kick": 7.9}, {"kick_eV": 18.41, "outcome": "the Hf turned back", "after_fs": 563, "steps_calculated": 411, "highest_rise_of_the_group's_centre_Å": 5.55, "drift_of_the_total_energy_%_of_the_kick": 6.4}, {"kick_eV": 19.37, "outcome": "the Hf turned back", "after_fs": 617, "steps_calculated": 428, "highest_rise_of_the_group's_centre_Å": 6.59, "drift_of_the_total_energy_%_of_the_kick": 7.7}, {"kick_eV": 20.37, "outcome": "HfClO(OH) leaves", "after_fs": 313, "steps_calculated": 216, "highest_rise_of_the_group's_centre_Å": 6.66, "binding_that_remains_eV": 0.17, "spare_eV": 2.52, "drift_of_the_total_energy_%_of_the_kick": 4.6}, {"kick_eV": 22.53, "outcome": "HfClO(OH) leaves", "after_fs": 215, "steps_calculated": 147, "highest_rise_of_the_group's_centre_Å": 5.97, "kinetic_energy_along_the_normal_eV": 6.3, "binding_that_remains_eV": 0.12, "spare_eV": 5.89, "drift_of_the_total_energy_%_of_the_kick": 2.8}, {"kick_eV": 29.08, "outcome": "HfClO(OH) leaves", "after_fs": 169, "steps_calculated": 116, "highest_rise_of_the_group's_centre_Å": 6.26, "kinetic_energy_along_the_normal_eV": 14.02, "binding_that_remains_eV": 0.06, "spare_eV": 13.64, "drift_of_the_total_energy_%_of_the_kick": 1.8}], "the_slowest_flight_that_left": {"about": "In r²SCAN, after the kick of 20.37 eV. The rise, the kinetic energy and the pull are along the normal, for the centre of mass of the kicked atoms with any ligands that hung on them, less any that have broken away. Their moment is that within the PAW spheres, which hold only part of it.", "columns": ["fs", "rise_Å", "kinetic_energy_eV", "the_cell's_potential_energy_eV", "pull_back_eV_per_Å", "moment_μB"], "rows": [[13.3, 0.56, 18.08, 2.01, 6.45, 0.0], [25.3, 1.02, 14.99, 4.14, 6.74, 0.0], [40.3, 1.54, 11.53, 6.46, 6.39, 0.0], [56.8, 2.04, 8.87, 8.29, 4.11, 0.0], [74.8, 2.52, 7.1, 9.49, 3.61, 0.0], [95.8, 5.7, 10.35, 1.41, 0.0], [119.05, 3.52, 4.32, 11.84, 4.45, 0.0], [146.44, 4.0, 2.93, 11.88, 1.36, 0.0], [177.94, 4.5, 2.79, 12.37, 0.02, 0.0], [209.44, 5.01, 3.14, 12.83, -1.52, 0.0], [237.94, 5.5, 3.24, 12.72, 0.73, 0.0], [267.94, 6.01, 2.88, 13.21, 2.55, 0.0], [301.93, 6.5, 2.12, 13.06, -0.69, 0.0]], "hardest_pull_eV_per_Å": 6.76, "at_a_rise_of_Å": 1.13, "as_HfClO(OH)_comes_clear": {"angle_from_the_normal_deg": 26, "kinetic_energy_of_its_sideways_motion_eV": 0.69, "kinetic_energy_of_its_rotation_and_vibration_eV": 1.28, "kinetic_energy_of_the_slab_eV": 3.33, "largest_move_of_an_atom_of_the_slab_Å": 3.38}}, "tests_of_the_method": {"The frozen removal energy in r²SCAN on a shifted 2×2 mesh": {"eV": 20.59, "difference_eV": 0.03, "difference_%": 0.1}}, "structure": {"about": "In Å, with atoms counted from 0.", "cell": [[10.179, 0.0, 0.0], [0.0, 10.368, 0.0], [0.0, 0.0, 26.1]], "symbols": ["H", "H", "H", "H", "O", "O", "O", "O", "H", "H", "H", "H", "O", "O", "O", "O", "O", "O", "O", "O", "Hf", "Hf", "Hf", "Hf", "Hf", "Hf", "Hf", "Hf", "O", "O", "O", "O", "O", "O", "O", "O", "O", "O", "O", "O", "Hf", "Hf", "Hf", "Hf", "O", "O", "O", "O", "O", "O", "O", "O", "Hf", "Hf", "Hf", "Hf", "O", "O", "O", "O", "O", "O", "O", "O", "Hf", "Hf", "Hf", "Hf", "O", "O", "O", "O", "H", "O", "Cl", "H", "H", "O", "O", "O", "O", "Hf", "Hf", "Hf", "Hf", "O", "O", "O", "O", "O", "O", "O", "O", "Hf", "Hf", "Hf", "Hf", "O", "O", "O", "O", "O", "O", "O", "O", "Hf", "Hf", "Hf", "Hf", "O", "O", "O", "O", "H", "O", "H", "H", "Cl"], "positions": [[8.379, 7.145, 2.0], [3.289, 7.146, 2.0], [3.292, 1.962, 2.0], [8.381, 1.962, 2.001], [8.919, 6.507, 2.472], [3.829, 6.508, 2.472], [8.92, 1.324, 2.473], [3.831, 1.323, 2.473], [0.564, 5.377, 2.64], [0.565, 0.193, 2.641], [5.654, 0.192, 2.641], [5.653, 5.374, 2.643], [9.429, 9.07, 2.774], [4.34, 9.07, 2.774], [9.429, 3.885, 2.775], [4.339, 3.886, 2.775], [1.187, 5.975, 3.099], [6.277, 0.791, 3.099], [1.188, 0.791, 3.1], [6.276, 5.973, 3.1], [2.993, 4.966, 3.691], [8.083, 4.966, 3.691], [2.994, 10.15, 3.691], [8.083, 10.15, 3.691], [10.158, 7.59, 3.924], [5.069, 7.59, 3.924], [10.158, 2.406, 3.924], [5.069, 2.406, 3.925], [1.733, 8.621, 4.218], [6.823, 8.621, 4.218], [6.823, 3.437, 4.218], [1.733, 3.438, 4.218], [3.592, 6.409, 5.028], [8.681, 6.409, 5.028], [3.591, 1.225, 5.029], [8.681, 1.225, 5.029], [4.028, 9.07, 5.306], [9.119, 3.889, 5.317], [0.81, 6.841, 5.826], [5.901, 1.653, 5.826], [7.551, 7.955, 6.191], [7.539, 2.787, 6.194], [4.717, 5.403, 6.649], [4.704, 0.214, 6.638], [6.42, 4.304, 6.903], [1.305, 9.45, 6.915], [8.231, 6.517, 7.596], [8.22, 1.34, 7.589], [3.615, 9.024, 7.877], [8.712, 3.856, 7.905], [0.386, 6.088, 8.509], [5.445, 0.883, 8.488], [2.055, 10.129, 8.794], [2.079, 4.983, 8.826], [9.361, 7.551, 9.27], [9.343, 2.353, 9.231], [0.866, 8.696, 9.585], [6.0, 3.435, 9.459], [2.79, 6.396, 10.188], [2.708, 1.214, 10.171], [8.27, 9.088, 10.461], [8.315, 3.89, 10.555], [10.178, 6.891, 11.175], [10.133, 1.678, 11.121], [6.664, 8.139, 11.514], [6.633, 2.838, 11.361], [8.916, 0.165, 11.778], [3.978, 5.356, 11.807], [5.7, 4.366, 12.049], [0.295, 9.476, 12.215], [7.693, 6.728, 12.693], [2.672, 1.729, 12.774], [7.675, 6.754, 13.657], [7.75, 9.378, 13.038], [3.498, 4.363, 14.059], [3.024, 2.311, 13.479], [7.045, 9.87, 13.482], [-1.062, 9.07, 5.306], [4.03, 3.889, 5.317], [-4.28, 6.841, 5.827], [0.812, 1.653, 5.827], [2.462, 7.955, 6.191], [2.449, 2.787, 6.194], [-0.372, 5.403, 6.649], [-0.385, 0.214, 6.638], [1.33, 4.303, 6.903], [-3.785, 9.451, 6.914], [3.142, 6.517, 7.597], [3.131, 1.34, 7.589], [-1.474, 9.024, 7.877], [3.623, 3.856, 7.905], [-4.704, 6.088, 8.509], [0.356, 0.883, 8.488], [-3.035, 10.129, 8.794], [-3.01, 4.982, 8.826], [4.271, 7.551, 9.27], [4.253, 2.353, 9.231], [-4.224, 8.696, 9.584], [0.911, 3.436, 9.459], [-2.299, 6.396, 10.188], [-2.382, 1.214, 10.171], [3.181, 9.088, 10.461], [3.225, 3.89, 10.555], [5.089, 6.892, 11.175], [5.043, 1.679, 11.121], [1.575, 8.138, 11.514], [1.543, 2.838, 11.361], [3.826, 0.165, 11.778], [-1.112, 5.356, 11.807], [0.61, 4.366, 12.05], [-4.794, 9.476, 12.215], [2.604, 6.727, 12.693], [-2.417, 1.729, 12.774], [2.585, 6.753, 13.658], [2.66, 9.377, 13.038], [-2.066, 2.311, 13.478], [1.956, 9.869, 13.482], [-1.592, 4.363, 14.059]], "held_atoms": [0, 1, 2, 3, 4, 5, 6, 7, 8, 9, 10, 11, 12, 13, 14, 15, 16, 17, 18, 19, 20, 21, 22, 23, 24, 25, 26, 27, 28, 29, 30, 31, 32, 33, 34, 35], "kicked_atoms": [67, 74], "direction_of_the_kick": [0, 0, 1], "moves_of_over_0.2_Å_by_the_end_of_the_trial_at_20.37_eV": {"O 49": [-0.05, 0.12, 0.18], "O 51": [-0.16, -0.1, 0.23], "O 56": [-0.18, 0.07, 0.13], "O 57": [-0.02, -0.11, 0.18], "O 59": [-0.19, 0.05, -0.02], "O 60": [-0.08, -0.24, 0.5], "O 61": [-0.03, -0.3, 0.21], "O 62": [0.12, -0.31, 0.03], "O 63": [0.02, -0.21, -0.04], "Hf 64": [-0.04, 0.19, 0.89], "Hf 65": [0.05, -0.43, 0.04], "Hf 66": [0.33, -0.3, 0.16], "Hf 67": [1.54, -0.05, 6.78], "O 68": [-1.33, -0.24, 7.16], "O 69": [0.34, -0.09, 0.2], "O 70": [0.26, -0.18, 0.31], "O 71": [0.1, -0.25, 0.15], "H 72": [0.8, 0.07, 0.12], "O 73": [0.39, -0.17, 0.54], "Cl 74": [2.96, 2.43, 6.07], "H 75": [-0.79, -1.15, 0.19], "H 76": [0.85, 0.02, 0.75], "O 85": [-0.09, -0.02, 0.2], "O 86": [-0.11, -0.05, 0.23], "O 89": [-0.15, 0.03, 0.26], "O 90": [-0.03, 0.11, 0.25], "O 91": [-0.18, -0.07, 0.11], "O 92": [0.0, 0.2, -0.07], "Hf 93": [-0.26, -0.18, 0.33], "Hf 96": [-0.14, 0.15, 0.3], "O 97": [-0.18, -0.14, 0.57], "O 98": [-0.2, 0.14, 0.21], "O 99": [0.09, -0.24, -0.02], "O 100": [-0.21, -0.11, 0.08], "O 101": [-0.08, 0.1, -0.26], "O 102": [-0.34, -0.1, 0.06], "O 103": [0.13, 0.29, 1.99], "O 104": [-0.23, 0.07, 0.21], "Hf 105": [0.17, -0.12, -0.19], "Hf 107": [0.08, -0.23, 0.09], "O 109": [-0.41, -0.34, 0.39], "O 110": [0.28, 0.5, 0.42], "O 111": [3.37, -0.91, 4.05], "O 112": [0.3, -0.27, 0.1], "H 113": [3.4, -1.23, 2.16], "O 114": [0.36, -0.63, -0.42], "H 115": [0.57, -0.12, -0.41], "H 116": [2.34, -2.42, -0.31], "Cl 117": [-2.74, 0.07, -1.26]}}, "run_times": ["r²SCAN relaxation in VASP (118 atoms): 866 s on 32 vCPUs (AMD EPYC).", "single point in VASP (r²SCAN), 7 runs (113 to 118 atoms): 94 to 1,201 s each on 32 vCPUs (AMD EPYC, Intel Xeon).", "single points of a free atom or molecule in VASP, in several spin states (r²SCAN), 4 runs (2 to 5 atoms): 148 to 278 s each on 16 vCPUs (AMD EPYC, Intel Xeon).", "a leg of a r²SCAN trajectory in VASP, 21 runs (118 atoms): 898 to 5,286 s each on 32 vCPUs (AMD EPYC, Intel Xeon).", "single points in VASP (r²SCAN, r²SCAN+rVV10, PBEsol, RPBE), 2 runs (116 to 118 atoms): 135 to 536 s each on 32 vCPUs (AMD EPYC).", "single points of a free atom or molecule in VASP, in several spin states (r²SCAN, r²SCAN+rVV10, PBEsol, RPBE) (2 atoms): 220 s on 16 vCPUs (AMD EPYC).", "r²SCAN single point in VASP, with Bader's charges by critic2 (118 atoms): 141 s on 32 vCPUs (AMD EPYC).", "single points in VASP (r²SCAN, HSE06), 2 runs (116 to 118 atoms): 806 to 2,126 s each on 32 vCPUs (Intel Xeon).", "single points of a free atom or molecule in VASP, in several spin states (r²SCAN, HSE06) (2 atoms): 324 s on 16 vCPUs (AMD EPYC)."]}